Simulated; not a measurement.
{"formula": "TlPdScCl6", "space_group": "P312", "property": "effective masses", "method": {"name": "r²SCAN+rVV10 without spin–orbit coupling or phonons, as the bare bands' conductivity masses, averaged over each edge's carriers at 300 K", "program": "The DFT code and BoltzTraP2 26.3.1"}, "notes": ["A carrier's mass is the harmonic mean over directions.", "The distance to the next band is the least at one k-point, among the states within 0.1 eV of the edge.", "The masses are averaged over magnetic domains.", "Spin–orbit coupling on its heavy atoms can change the masses markedly.", "The moments are held in their order, which a real crystal may have lost at 300 K. Another order, even of nearly the same energy, can halve or double a heavy mass.", "The remaining notes are on the crystal's structure and ground state.", "Without a U, the gap in r²SCAN+rVV10 of a compound with moments on an open d shell can be several times too narrow.", "r²SCAN+rVV10 can choose the wrong magnetic order, or give one to a crystal that really has none."], "caution": "Some of these results are doubtful; see the notes after them.", "values": {"electron_mass_mₑ": 8.0, "electron_masses_by_direction_mₑ": {"in the ab plane": 8.2, "along c": 7.8}, "electron_density_of_states_mass_mₑ": 9.1, "effective_density_of_conduction_states_at_300_K_per_cm3": 6.9e+20, "distance_to_the_next_conduction_band_of_its_spin_eV": 0.01, "hole_mass_mₑ": 3.6, "hole_masses_by_direction_mₑ": {"in the ab plane": 3.9, "along c": 3.1}, "hole_density_of_states_mass_mₑ": 4.6, "effective_density_of_valence_states_at_300_K_per_cm3": 2.5e+20, "distance_to_the_next_valence_band_of_its_spin_eV": 0.06}, "structure": {"cell": {"a": 6.458, "c": 6.982}, "sites": [["Tl", "1a", 0, 0, 0], ["Pd", "1d", "1/3", "2/3", 0.5], ["Sc", "1f", "2/3", "1/3", 0.5], ["Cl", "6l", 0.3682, 0.0033, 0.7059]], "relaxed_in": "r²SCAN+rVV10", "starting_structure": "a calculated one from the Alexandria database"}, "ground_state": {"method": "r²SCAN+rVV10", "program": "dft", "energy_above_hull_meV_per_atom": 59, "magnetic_order": "antiferromagnetic"}, "notes_on_the_results": {"notes": ["The gap of these bands, 1.32 eV, is well under HSE06's, 2.39, so their edges may be other states than the real ones, or have other shapes.", "The magnetic cell is twice as large as the crystal's primitive cell. That folds the bands, so the next band can be the same one, brought from another wavevector."], "on_the_method": {"known_error": "We have no test on magnets or on bands as narrow as its electrons' and holes', whose masses depend strongly on the functional, and whose real carriers often hop as small polarons."}}, "run_times": {"this_property": ["r²SCAN+rVV10 single point with band energies, 6 runs (18 atoms, 96 k-points, spin-polarised): from 13 s (bands at 2 k-points) to 2.8 min (bands at 320 k-points) on 16 vCPUs, summing to 8.1 min.", "BoltzTraP2, band interpolation and Boltzmann transport (18 atoms, 8 bands, 305 irreducible k-points): 6 s on 4 vCPUs (AMD EPYC).", "Together these used 2.2 vCPU-hours."]}}